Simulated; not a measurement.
{"formula": "Li2CoGeS4", "space_group": "Pc", "property": "relaxed structure and formation energy", "method": {"name": "r²SCAN", "program": "dft", "known_error": "On compounds other than oxides and halides in our tests, it missed measured formation enthalpies by 0.06 eV per atom and volumes by 1.6% on average. Its competing phases and elements may have used any of our builds. Put on one zero, their energies agreed within 0.13 meV per atom in nine of ten, but about one magnetic run in fifty ended in another state."}, "notes": ["A learned potential took the relaxation's first steps, and DFT finished it. No distortion of lower symmetry was looked for, except any that an order of spins or orbitals brings, so the crystal may be unstable against one.", "The hull is built from a list of measured and predicted phases of these elements, in the same method. Most of those were relaxed by a learned potential and then loosely by DFT, which in a few left the potential's cell as it was.", "In our tests the cohesive energies of 22 transition metals missed by 0.4 eV per atom on average, and a compound carries its elements' errors in proportion.", "A label such as Li1 counts that element's sites, in the structure's order.", "Our list of phases has no other structure of this formula, so none was compared.", "Its gap is called direct or indirect in the zone of the magnetic cell, which is twice as large as the crystal's primitive cell and folds its bands.", "r²SCAN can choose the wrong magnetic order, or give one to a crystal that really has none."], "caution": "Some of these results are doubtful; see the notes after them.", "values": {"formation_energy_eV_per_atom": -0.911, "energy_above_hull_meV_per_atom": 0, "cohesive_energy_eV_per_atom": 3.86, "band_gap_eV": 1.54, "gap_is_direct": false, "least_direct_gap_eV": 1.61, "density_g_per_cm3": 2.86, "volume_Å3_per_atom": 19.83, "magnetic_order": "antiferromagnetic", "kind_of_order_is_decided_in_this_method": true, "net_moment_μB_per_formula_unit": 0.0, "dimensions_of_bonding": 3, "is_polar": true, "nearest_neighbours_Å": {"Ge–S": 2.22, "Co–S": 2.28, "Li–S": 2.4}, "neighbours": {"Li1": "4 S at 2.43 to 2.49 Å [LiS₄ tetrahedron, angles 107 to 115°]", "Li2": "4 S at 2.40 to 2.44 Å [LiS₄ tetrahedron, angles 106 to 115°]", "Co": "4 S (2 at 2.28, 1 at 2.29 and 1 at 2.30 Å) [CoS₄ tetrahedron, angles 106 to 113°]", "Ge": "4 S (1 at 2.22 and 3 at 2.23 Å) [GeS₄ tetrahedron]", "S1, S2, S3 and S4": "1 Ge at 2.22 to 2.23 Å, 1 Co at 2.28 to 2.30 Å and 2 Li at 2.40 to 2.49 Å"}, "shortest_distances_of_other_pairs_Å": {"Li–Co": 3.71, "Li–Ge": 3.74, "Li–Li": 3.77, "Co–Ge": 3.78}, "lowest_mixture_of_other_formulas": [{"formula": "Li2GeS3", "space_group": "Cmc2_1", "share_of_atoms": 0.485, "formation_energy_eV_per_atom": -1.029, "structure_is_by_analogy": true}, {"formula": "Co3S4", "space_group": "Fd-3m", "share_of_atoms": 0.257, "formation_energy_eV_per_atom": -0.541, "structure_is_from": "the Materials Project"}, {"formula": "Li4GeS4", "space_group": "Pnma", "share_of_atoms": 0.199, "formation_energy_eV_per_atom": -1.211, "structure_is_from": "the Materials Project"}, {"formula": "Co2Ge3S3", "space_group": "R-3", "share_of_atoms": 0.059, "formation_energy_eV_per_atom": -0.415, "structure_is_from": "the Materials Project"}], "energy_above_that_mixture_meV_per_atom": -8}, "measured": ["Measured on Li2CoGeS4 (orthorhombic): density 2.872 g/cm³ (calculated from lattice parameters).", "Measured on Li2CoGeS4 (orthorhombic): density 2.872 g/cm³ (calculated from X-ray cell)."], "structure": {"cell": {"a": 6.215, "b": 6.517, "c": 9.993, "beta": 128.37}, "sites": [["Li", "2a", 0, 0.1587, 0], ["Li", "2a", 0.2518, 0.331, 0.7559], ["Co", "2a", 0.7422, 0.3227, 0.2477], ["Ge", "2a", 0.494, 0.1767, 0.5021], ["S", "2a", 0.1271, 0.1913, 0.4937], ["S", "2a", 0.3919, 0.3198, 0.2673], ["S", "2a", 0.6178, 0.1478, 0.0121], ["S", "2a", 0.8394, 0.3428, 0.7341]], "relaxed_in": "r²SCAN", "before_relaxation": {"source": "a calculated one from the Materials Cloud three-dimensional crystals database, as copied in the data set Massive Atomic Diversity", "space_group": "Pc", "cell": {"a": 6.139, "b": 6.454, "c": 9.884, "beta": 128.31}, "sites": [["Li", "2a", 0, 0.1602, 0], ["Li", "2a", 0.2528, 0.3323, 0.7582], ["Co", "2a", 0.7398, 0.3229, 0.2478], ["Ge", "2a", 0.4921, 0.1775, 0.5033], ["S", "2a", 0.1155, 0.1939, 0.4912], ["S", "2a", 0.395, 0.3202, 0.2658], ["S", "2a", 0.6219, 0.1519, 0.0173], ["S", "2a", 0.8398, 0.3502, 0.7377]]}}, "notes_on_the_results": {"notes": ["Through its 4 S, each Li shares corners with 4 Li (Li–S–Li 101 to 105°), 4 Co and 4 Ge. Through its 4 S, Co shares corners with 8 Li and 4 Ge. Through its 4 S, Ge shares corners with 8 Li and 4 Co.", "The formation energy is relative to bcc Li, ferromagnetic fcc Co (lower in r²SCAN than its usual form), diamond Ge and orthorhombic S₈.", "The relaxed crystal is itself among the listed phases, one from our own calculations.", "Without a U, the gap in r²SCAN of a compound with moments on an open d shell can be several times too narrow."]}, "run_times": {"relaxation_and_ground_state": ["r²SCAN single point, 7 runs (16 atoms): from 10 s (36 k-points, light settings) to 30 s (36 k-points, spin-polarised) on 4 vCPUs (AMD EPYC), summing to 2.3 min.", "r²SCAN single point, 14 runs (spin-polarised): from 9 s (32 atoms, 16 k-points, light settings) to 29 s (32 atoms, 60 k-points) on 16 vCPUs (AMD EPYC), summing to 3.5 min.", "r²SCAN relaxation (16 atoms, 36 k-points, spin-polarised, 6 steps): 17 s on 16 vCPUs (AMD EPYC).", "r²SCAN single point with band energies, 3 runs (32 atoms, 60 k-points, spin-polarised): from 43 s (bands at 10 k-points) to 1.7 min (bands at 66 k-points) on 16 vCPUs (AMD EPYC), summing to 3.5 min.", "Together these used 2.1 vCPU-hours."]}}